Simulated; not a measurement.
{"formula": "ZnGeO3", "space_group": "R3c", "property": "second-order optical susceptibility", "method": {"name": "r²SCAN perturbation theory to third order, for the electrons at low frequency with the ions held", "program": "The DFT code for the response and 0.2.0 for the crystal's structure, with our own scripts for the figures over directions", "known_error": "In our tests on 17 crystals with gaps over 1.5 eV in r²SCAN, a main entry was typically 15% from the one measured with infrared light and at worst 3 times it, in NaNO₂, and small entries were far rougher."}, "notes": ["The response has local fields but no excitons, and keeps r²SCAN's own gap, which is about 2.5 eV on its k-mesh, though a mesh can miss the band edges.", "d is half of χ⁽²⁾, in Voigt's notation with x along a and z along c. Symmetry, and Kleinman's at low frequency, gives the entries that aren't listed, and all change sign in the inverted crystal.", "A powder's d is Kurtz and Perry's root mean square over orientations, which ignores phase matching. The largest d is a size, without its sign.", "Miller's ratio is the powder's d over the cube of the mean linear susceptibility.", "r²SCAN can make the gap of an oxide of Zn far too narrow and the electrons' response too large, as in our tests it made ZnO's d₃₃ three times what Zu et al. (arXiv:2304.14532) measured.", "The remaining notes are on the crystal's structure and ground state.", "The gap of an oxide of Zn, Cd, In or tetravalent Sn in r²SCAN is often half the real one."], "structure": {"cell": {"a": 5.016, "c": 13.052}, "sites": [["Zn", "6a", 0, 0, 0], ["Ge", "6a", 0, 0, 0.2238], ["O", "18b", 0.0542, 0.345, 0.2967]], "relaxed_in": "r²SCAN", "starting_structure": "a calculated one from the Open Quantum Materials Database"}, "values": {"powder_d_pm_per_V": 0.76, "largest_d_with_pump_and_harmonic_polarised_alike_pm_per_V": 1.07, "light_polarised_for_that_d": "at θ = 61° from z and φ = −30° from x", "d_pm_per_V": {"d31": 0.74, "d22": 0.41, "d33": -0.22}, "refractive_indices_for_light_polarised": {"across c": 2.081, "along c": 2.057}, "miller_ratio_pm_per_V": 0.021}, "ground_state": {"method": "r²SCAN", "program": "dft", "energy_above_hull_meV_per_atom": 81, "magnetic_order": "none"}, "notes_on_the_results": {"notes": ["The structure was relaxed with older ones.", "The remaining notes are on the crystal's structure and ground state.", "Another structure of this formula, one from the Materials Project in space group R-3, lies 65 meV per atom below the crystal."]}, "run_times": {"this_property": ["r²SCAN DFPT Raman tensors and χ⁽²⁾ with their ground state (10 atoms, 5×5×5 k-mesh, further k-points of its own for the field's response): 67 s on 16 vCPUs (Intel Xeon)."]}}